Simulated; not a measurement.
{"formula": "Ca2LaRuO6", "space_group": "P-1", "property": "orbital make-up of the electronic states", "method": {"name": "r²SCAN, with Löwdin's projections of the states", "program": "our DFT code", "known_error": "In our tests on 61 crystals, our DFT code and VASP agreed within 0.05 eV on a centre and 1 point on a share nine times in ten, but another choice of orbitals often changes a share by 10 to 60% of itself, and typically moves a centre by 0.1 eV, or by 0.3 for an early metal's d and 0.7 for a metal's p."}, "notes": ["Our DFT code projects the states on free atoms' orbitals, made orthogonal by Löwdin's method, and our own script averages over energy, so counts and shares are approximate.", "A shell's centre is the mean energy of the middle 80% of its filled states, over all its element's atoms, and its marks are the means around their 10% and 90% points. Its count includes its share of the bonds, so a formally empty shell has one too.", "What a shell has below the lowest energy that is counted, as in the 2s bands of N, O and F, is left out, so its count can be short.", "Energies are from the valence-band top, and states are counted down to −12 eV. A shell may have gaps between its marks, so its centre is a mean and needn't be a level. Weight in a distant band can pull a mark far out, and the centre too.", "The shares of the highest filled and the lowest empty state are means over any states that are degenerate with them. Those within 0.3 eV can differ, since a flatter band nearby can outweigh that state.", "The rest of the states lies in shells that aren't named, such as most elements' outer s, or in no orbital, as between the atoms. Most metals' empty p shells aren't projected on, so their neighbours' counts and shares take in part of that weight.", "The empty d shell of Ca is projected on for the shares, and not for the counts.", "The d shells of Ca and La are wide enough to take in part of the neighbours' states, so their weight in the filled states can be too high.", "The f shell of La is empty in the free atom, so its count is mixed in from other states, and its weight in the filled states depends much on the projection.", "The remaining notes are on the crystal's structure and ground state.", "r²SCAN can choose the wrong magnetic order, or give one to a crystal that really has none."], "caution": "The crystal's structure or ground state is in some doubt; see the notes after the results.", "structure": {"cell": {"a": 5.601, "b": 5.851, "c": 8.095, "alpha": 89.43, "beta": 89.76, "gamma": 89.95}, "sites": [["Ca", "1a", 0, 0, 0], ["Ca", "1h", 0.5, 0.5, 0.5], ["Ca", "2i", 0.0166, 0.553, 0.2445], ["La", "2i", 0.4868, 0.0577, 0.2521], ["Ru", "1b", 0, 0, 0.5], ["Ru", "1e", 0.5, 0.5, 0], ["O", "2i", 0.0992, 0.0545, 0.7285], ["O", "2i", 0.176, 0.2754, 0.43], ["O", "2i", 0.2221, 0.3158, 0.058], ["O", "2i", 0.2912, 0.8243, 0.4598], ["O", "2i", 0.3269, 0.7815, 0.0579], ["O", "2i", 0.3863, 0.5389, 0.772]], "relaxed_in": "r²SCAN", "starting_structure": "a calculated one from the Alexandria database"}, "values": {"filled_shells": {"La 5d": {"electrons_per_atom": 1.2, "centre_eV": -3.06, "lower_mark_eV": -5.1, "upper_mark_eV": -1.3}, "La 4f": {"electrons_per_atom": 0.2, "centre_eV": -2.14, "lower_mark_eV": -4.2, "upper_mark_eV": -0.9}, "Ru 4d": {"electrons_per_atom": 5.5, "centre_eV": -4.17, "lower_mark_eV": -5.5, "upper_mark_eV": -0.3}, "O 2p": {"electrons_per_atom": 5.0, "centre_eV": -2.53, "lower_mark_eV": -4.9, "upper_mark_eV": -1.0}}, "shares_within_0.3_eV_of_the_valence_band_top_percent": {"O 2p": 56, "Ru 4d": 37, "Ca 3d": 2, "La 5d": 2, "La 4f": 1, "the rest": 3}, "shares_within_0.3_eV_of_the_conduction_band_bottom_percent": {"Ru 4d": 63, "O 2p": 28, "Ca 3d": 3, "La 5d": 2, "La 4f": 1, "the rest": 3}, "shares_of_the_highest_filled_state_percent": {"O 2p": 57, "Ru 4d": 36, "Ca 3d": 2, "La 5d": 2, "La 4f": 1, "the rest": 3}, "shares_of_the_lowest_empty_state_percent": {"Ru 4d": 66, "O 2p": 22, "Ca 3d": 8, "La 5d": 2, "La 4f": 1, "the rest": 3}}, "ground_state": {"method": "r²SCAN", "program": "our DFT code", "energy_above_hull_meV_per_atom": 0, "magnetic_order": "antiferromagnetic"}, "notes_on_the_results": {"notes": ["The remaining notes are on the crystal's structure and ground state.", "Without a U, the gap in r²SCAN of a compound with moments on an open d shell can be several times too narrow.", "The ground state leaves out spin–orbit coupling, which is strong on Ru, and can change or remove the moments, and with them the order and any gap."]}, "run_times": {"this_property": ["Our DFT code, r²SCAN single point with density of states, 2 runs (40 atoms, 3×3×3 k-mesh, 7×7×7 k-mesh for the density of states, spin-polarised): 3.1 to 3.5 min each on 16 vCPUs (AMD EPYC).", "Of these, the runs added for the analysis of the shells (methods run: r²SCAN) used 55 vCPU-minutes.", "Of these, the runs added for the analysis of the band edges (methods run: r²SCAN) used 49 vCPU-minutes.", "A calculation may also rest on runs that weren't added for it."]}}